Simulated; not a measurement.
{"formula": "CsSnI3", "space_group": "Pnma", "property": "relaxed structure and ground state", "method": {"name": "vdW-DF3-opt2", "program": "VASP 6.6.1", "in_general": "The crystal is relaxed with density functional theory in VASP, a plane-wave PAW code, using vdW-DF3-opt2, a nonlocal van der Waals functional, with spin. DFT starts from a learned potential's guess (PET-MAD or PET-OMat) where that lies near the starting structure, and from the starting structure too where the guess goes far. A few collinear magnetic orders are tried wherever a moment survives, and the relaxation keeps the starting symmetry unless such an order lowers it. All this is at 0 K, for perfectly ordered crystals, without zero-point energy, spin–orbit coupling or a Hubbard U. VASP gives the energies, forces and stresses, and our own optimiser moves the atoms and the cell, with the stress corrected for the finite cutoff.", "caveats": ["Spin–orbit coupling, which is left out, may narrow this gap. In our tests on 207 iodides, pooled over methods from PBE and r²SCAN to hybrids and G₀W₀, it took 0.2 eV off the gap in the median, and up to 0.5.", "Two forms have this group. This is the black perovskite, and the yellow form is calculated apart."]}, "structure": {"cell": {"a": 8.929, "b": 12.336, "c": 8.195}, "sites": [["Cs", "4c", 0.0852, 0.25, 0.5367], ["Sn", "4a", 0, 0, 0], ["I", "4c", 0.0015, 0.25, 0.0727], ["I", "8d", 0.1924, 0.5353, 0.3175]], "relaxed_in": "vdW-DF3-opt2", "starting_structure": "a calculated one from the Materials Project", "before_relaxation": {"space_group": "Pnma", "cell": {"a": 8.678, "b": 12.624, "c": 8.73}, "sites": [["Cs", "4c", 0.005, 0.25, 0.4906], ["Sn", "4a", 0, 0, 0], ["I", "4c", 0.0004, 0.25, 0.0198], ["I", "8d", 0.2024, 0.5083, 0.2972]]}}, "values": {"volume_Å3_per_atom": 45.13, "density_g_per_cm3": 4.65, "formation_energy_eV_per_atom": -0.963, "band_gap_eV": 0.85, "least_direct_gap_eV": 0.85, "magnetic_order": "none"}, "notes_on_the_results": {"notes": ["Relaxed CsSnI₃: space group Pnma, 20 atoms in the primitive cell, 45.13 Å³ per atom, 4.65 g/cm³", "Neighbours: Cs has 9 I at 3.82 to 4.46 Å [1 more I at 5.29 Å]. Sn has 6 I (2 at 3.14, 2 at 3.15 and 2 at 3.16 Å) [SnI₆ octahedron, angles 86 to 94°]. I1 has 2 Sn at 3.14 Å (158° apart) and 3 Cs (1 at 3.82, 1 at 3.88 and 1 at 4.46 Å). I2 has 2 Sn at 3.15 and 3.16 Å (148° apart) and 3 Cs (1 at 3.82, 1 at 4.03 and 1 at 4.07 Å).", "DFT ends in this structure both from the starting structure and from a learned potential's guess.", "Formation energy: −0.963 eV per atom, from bcc Cs (space group Im-3m), white Sn (space group I4_1/amd; vdW-DF3-opt2 puts this form 13 meV per atom lower than grey Sn) and solid I₂ (space group Cmce).", "Magnetism: no moments survive from a start with parallel spins.", "Band gap (vdW-DF3-opt2): 0.85 eV, direct, at Γ. Spin–orbit coupling, which is left out, may narrow this gap. In our tests on 207 iodides, pooled over methods from PBE and r²SCAN to hybrids and G₀W₀, it took 0.2 eV off the gap in the median, and up to 0.5."]}, "run_times": {"this_calculation": ["VASP, vdW-DF3-opt2 single point, 2 runs (20 atoms, 8 k-points, spin-polarised, light settings): 92 s to 1.9 min each on 32 vCPUs (AMD EPYC).", "The learned potential PET-OMat, finite-difference Hessian to precondition DFT's relaxation, 4 runs (20 atoms): 9 to 13 s each on 4 vCPUs, summing to 42 s.", "VASP, vdW-DF3-opt2 relaxation, 4 runs (20 atoms): from 3.4 min (8 k-points, 3 steps) to 22 min (8 k-points, 13 steps) on 32 vCPUs (AMD EPYC), summing to 46 min.", "VASP, vdW-DF3-opt2 single point with band energies (20 atoms, 24 k-points, bands at 92 k-points): 11 min on 32 vCPUs (AMD EPYC).", "Together these used 32 vCPU-hours."]}}